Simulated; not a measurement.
{"formula": "Sn5(BF4)F9", "space_group": "P2_1/c", "property": "point defect", "of": {"defect": "O on F's site", "site": ["F", "4e", 0.3645, 0.6373, 0.6088]}, "method": {"name": "HSE06 supercell at one k-point, with the atoms held where r²SCAN+rVV10 left them after a search in PBEsol, and corrected for its size", "program": "VASP 6.6.1, with our DFT code for the band gap and the permittivities, and pydefect 0.10.1 for the correction"}, "notes": ["Only the nearest neighbours are listed, so longer bonds may be left out.", "The remaining notes are on the crystal's structure and ground state.", "The gap of a halide in r²SCAN+rVV10 is typically 25 to 35% too narrow, by our tests."], "caution": "Some of these results are doubtful; see the notes after them.", "values": {"host_band_gap_eV": 4.92, "stable_charges": [1, -1], "transition_levels": [{"charges": "+1/-1", "above_valence_band_eV": 1.96, "below_conduction_band_eV": 2.96}]}, "structure": {"cell": {"a": 13.453, "b": 7.546, "c": 13.801, "beta": 119.36}, "sites": [["Sn", "4e", 0.0517, 0.109, 0.3423], ["Sn", "4e", 0.1251, 0.5961, 0.5054], ["Sn", "4e", 0.2348, 0.084, 0.6811], ["Sn", "4e", 0.2982, 0.6096, 0.8183], ["Sn", "4e", 0.3791, 0.16, 0.9984], ["B", "4e", 0.4237, 0.6989, 0.1328], ["F", "4e", 0.0132, 0.1396, 0.9541], ["F", "4e", 0.078, 0.0908, 0.6834], ["F", "4e", 0.1179, 0.0162, 0.5026], ["F", "4e", 0.1452, 0.6229, 0.8242], ["F", "4e", 0.1934, 0.0307, 0.1639], ["F", "4e", 0.2017, 0.6952, 0.176], ["F", "4e", 0.2266, 0.1545, 0.0014], ["F", "4e", 0.2713, 0.1677, 0.3666], ["F", "4e", 0.3038, 0.5249, 0.3711], ["F", "4e", 0.3645, 0.6373, 0.6088], ["F", "4e", 0.3555, 0.5749, 0.0509], ["F", "4e", 0.445, 0.6388, 0.2362], ["F", "4e", 0.4741, 0.2244, 0.3688]], "relaxed_in": "r²SCAN+rVV10", "starting_structure": "a calculated one from the Materials Project"}, "ground_state": {"method": "r²SCAN+rVV10", "program": "our DFT code", "energy_above_hull_meV_per_atom": 0, "magnetic_order": "none"}, "notes_on_the_results": {"notes": ["Charges from +1 to −1 were calculated, in a supercell of 152 atoms whose images lie 13.8 Å apart. There, at one mean-value k-point, away from Γ, VASP relaxed twelve defect structures with PBEsol, and then, with r²SCAN+rVV10, the best at each charge that the defect held. A relaxation stops, often at its first step in the second functional, once it is predicted to gain under 4 meV more in the first or 8 meV in the second, and that gain is counted. One that runs out of steps may have up to 50 meV left. The size correction (after Kumagai and Oba) uses a static permittivity of 10.8 to 17.4 by axis. Of three sites it is on the one that is lowest at a charge of −1, by 0.48 and 0.58 eV in PBEsol. Its other charges were started only there, and on another site its levels may differ. Of the 13 sites that F has, only three were calculated.", "VASP then ran HSE06 on three of the defect's structures and on the perfect cell, with the atoms held. Those are the states that were stable in r²SCAN or might become so, and the hybrid hasn't tested any other charge. The valence-band top is the perfect cell's highest level, moved by r²SCAN's step from its k-point to the true top, and the gap of 4.9 eV is HSE06's by our DFT code. These values leave out spin–orbit coupling, which narrows the ground state's gap by 0.03 eV.", "As the Fermi level rises through the gap, the defect's charge goes from +1 to −1. (+1/−1) lies 1.96 eV above the valence-band top and 2.96 eV below the conduction-band bottom. It takes more than one electron at once (negative U), and there the charge 0 lies 0.74 eV higher.", "Counting from the valence-band top, the study from r²SCAN+rVV10's energies, in the same gap, has (+1/−1) at 1.88 eV.", "At a charge of −1, it has 1 B at 1.42 Å and 2 Sn at 2.18 to 2.22 Å, where F had 1 B at 1.42 Å, and lies 0.4 Å off the site. At a charge of +1, it has 1 B at 1.45 Å and 1 Sn at 1.99 Å, where F had 1 B at 1.42 Å, and lies 0.8 Å off the site, and one F atom has moved 2.4 Å off its site.", "HSE06 often makes so wide a gap too narrow, by a few tenths of an eV or, in the widest, by over 2 eV, so levels may lie further from one edge or both than is given, and one just inside the true gap may be missed.", "The remaining notes are on the crystal's structure and ground state.", "The crystal's relaxation moved far from the starting structure."], "on_the_method": {"known_error": "Only two deep acceptors' levels were checked, which were 0.06 and 0.13 eV deeper than measured."}}, "run_times": {"this_property": ["Our DFT code, r²SCAN single point, 2 runs (76 atoms): 9 s (9 k-points) and 35 s (45 k-points) on 16 vCPUs (AMD EPYC).", "Our DFT code, r²SCAN single point with band energies, 4 runs (76 atoms): from 26 s (24 k-points, bands at 4 k-points) to 70 s (9 k-points, bands at 52 k-points) on 16 vCPUs (AMD EPYC), summing to 3.1 min.", "Our DFT code, HSE06 single point with band energies (76 atoms, 9 k-points, bands at 3 k-points): 11 min on 32 vCPUs (AMD EPYC).", "Our DFT code, r²SCAN DFPT Γ-point phonons, permittivity and Born charges with their ground state (76 atoms, 9 k-points, further k-points of its own for the field's response): 6.0 min on 16 vCPUs (AMD EPYC).", "pydefect, finite-size charge corrections, 13 runs: 2 to 3 s each on 4 vCPUs, summing to 28 s.", "Its runs, timed or not, include those on the perfect crystal, and the semilocal search for the defect's structures."]}}